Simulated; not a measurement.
{"formula": "CrTiSnO6", "space_group": "P4_2nm", "property": "infrared spectrum", "method": {"name": "r²SCAN+U (U = 1 eV on Cr and 1.4 eV on Ti), from the harmonic vibrations at Γ and the Born charges, with those charges from Berry phases, and with the electronic permittivity in HSE06", "program": "dft", "known_error": "In our tests of r²SCAN on 200 measured infrared and Raman lines of 41 crystals, half of the frequencies were within 1.6% and nine in ten within 7%, soft ones worst, but no intensity was compared with a measurement; none of those tests was on a magnet."}, "notes": ["In our tests HSE06's electronic permittivity was 5% below the measured one in MnO, and 7 to 25% below PBEsol+U's in four oxides.", "By symmetry, the optical modes are 3B1 + 9B2, seen in Raman spectra alone; 8A1 + 14E, seen in both Raman and infrared spectra; and 3A2, seen in neither.", "Only a few kinds of bond are examined in naming a mode's motion, so it may also stretch others.", "The lines are at their harmonic, transverse frequencies, and a negative one is imaginary. Stability away from Γ wasn't calculated. Intensities are areas, averaged over directions and for a mole of the formula as it's written. A relative one has the largest as 100, and is null where symmetry forbids the line. Brackets give the direction of the field that is absorbed. Only the main shares of the kinetic energy are given.", "The values leave out spin–orbit coupling.", "The remaining notes are on the crystal's structure and ground state.", "r²SCAN+U can choose the wrong magnetic order, or give one to a crystal that really has none."], "caution": "Some of these results are doubtful; see the notes after them.", "values": {"infrared_active_lines": 22, "strongest_line_cm-1": null, "its_intensity_km_per_mol": null, "total_intensity_km_per_mol": 17133, "highest_polar_longitudinal_frequency_cm-1": 822, "lines": [{"frequency_cm-1": -13, "symmetry": "E (⊥ c)", "relative_intensity": 100, "raman_active": true, "kinetic_energy": "O 40%, Ti 37%, Sn 21%"}, {"frequency_cm-1": 133, "symmetry": "E (⊥ c)", "relative_intensity": 43, "raman_active": true, "kinetic_energy": "Sn 58%, Cr 19%, O 19%"}, {"frequency_cm-1": 140, "symmetry": "B1", "relative_intensity": null, "raman_active": true, "kinetic_energy": "O 100%"}, {"frequency_cm-1": 152, "symmetry": "E (⊥ c)", "relative_intensity": 27, "raman_active": true, "kinetic_energy": "Ti 53%, Cr 27%, O 18%"}, {"frequency_cm-1": 165, "symmetry": "B2", "relative_intensity": null, "raman_active": true, "kinetic_energy": "Sn 63%, Ti 16%"}, {"frequency_cm-1": 230, "symmetry": "A2", "relative_intensity": null, "raman_active": false, "kinetic_energy": "O 100%"}, {"frequency_cm-1": 233, "symmetry": "E (⊥ c)", "relative_intensity": 1, "raman_active": true, "kinetic_energy": "O 41%, Sn 40%"}, {"frequency_cm-1": 257, "symmetry": "A2", "relative_intensity": null, "raman_active": false, "kinetic_energy": "O 100%"}, {"frequency_cm-1": 257, "symmetry": "E (⊥ c)", "relative_intensity": 10, "raman_active": true, "kinetic_energy": "O 72%"}, {"frequency_cm-1": 271, "symmetry": "B2", "relative_intensity": null, "raman_active": true, "kinetic_energy": "Ti 37%, Sn 26%, O 22%"}, {"frequency_cm-1": 296, "symmetry": "A1 (∥ c)", "relative_intensity": 2, "raman_active": true, "kinetic_energy": "Sn 47%, Ti 42%"}, {"frequency_cm-1": 309, "symmetry": "E (⊥ c)", "relative_intensity": 3, "raman_active": true, "kinetic_energy": "O 81%"}, {"frequency_cm-1": 333, "symmetry": "B2", "relative_intensity": null, "raman_active": true, "kinetic_energy": "Cr 43%, O 33%, Ti 24%"}, {"frequency_cm-1": 335, "symmetry": "E (⊥ c)", "relative_intensity": 15, "raman_active": true, "kinetic_energy": "Cr 61%, O 25%"}, {"frequency_cm-1": 341, "symmetry": "A1 (∥ c)", "relative_intensity": 57, "raman_active": true, "kinetic_energy": "O 40%, Ti 36%", "motion": "stretches Ti–O"}, {"frequency_cm-1": 360, "symmetry": "B1", "relative_intensity": null, "raman_active": true, "kinetic_energy": "O 100%"}, {"frequency_cm-1": 368, "symmetry": "E (⊥ c)", "relative_intensity": 3, "raman_active": true, "kinetic_energy": "O 58%, Cr 22%, Ti 16%"}, {"frequency_cm-1": 387, "symmetry": "E (⊥ c)", "relative_intensity": 7, "raman_active": true, "kinetic_energy": "O 55%, Ti 20%, Cr 16%"}, {"frequency_cm-1": 396, "symmetry": "B1", "relative_intensity": null, "raman_active": true, "kinetic_energy": "O 100%"}, {"frequency_cm-1": 409, "symmetry": "E (⊥ c)", "relative_intensity": 0, "raman_active": true, "kinetic_energy": "O 84%", "motion": "stretches Ti–O"}, {"frequency_cm-1": 418, "symmetry": "A1 (∥ c)", "relative_intensity": 55, "raman_active": true, "kinetic_energy": "Cr 64%, O 33%", "motion": "stretches Cr–O"}, {"frequency_cm-1": 428, "symmetry": "A2", "relative_intensity": null, "raman_active": false, "kinetic_energy": "O 100%"}, {"frequency_cm-1": 472, "symmetry": "E (⊥ c)", "relative_intensity": 22, "raman_active": true, "kinetic_energy": "O 95%", "motion": "stretches Cr–O and Ti–O"}, {"frequency_cm-1": 479, "symmetry": "E (⊥ c)", "relative_intensity": 0, "raman_active": true, "kinetic_energy": "O 99%"}, {"frequency_cm-1": 495, "symmetry": "B2", "relative_intensity": null, "raman_active": true, "kinetic_energy": "O 97%", "motion": "stretches Ti–O and Cr–O"}, {"frequency_cm-1": 515, "symmetry": "E (⊥ c)", "relative_intensity": 22, "raman_active": true, "kinetic_energy": "O 95%"}, {"frequency_cm-1": 526, "symmetry": "A1 (∥ c)", "relative_intensity": 0, "raman_active": true, "kinetic_energy": "O 97%"}, {"frequency_cm-1": 570, "symmetry": "A1 (∥ c)", "relative_intensity": 0, "raman_active": true, "kinetic_energy": "O 99%"}, {"frequency_cm-1": 570, "symmetry": "B2", "relative_intensity": null, "raman_active": true, "kinetic_energy": "O 96%", "motion": "stretches Cr–O"}, {"frequency_cm-1": 585, "symmetry": "A1 (∥ c)", "relative_intensity": 0, "raman_active": true, "kinetic_energy": "O 97%", "motion": "stretches Ti–O"}, {"frequency_cm-1": 602, "symmetry": "B2", "relative_intensity": null, "raman_active": true, "kinetic_energy": "O 91%"}, {"frequency_cm-1": 622, "symmetry": "E (⊥ c)", "relative_intensity": 33, "raman_active": true, "kinetic_energy": "O 89%"}, {"frequency_cm-1": 676, "symmetry": "B2", "relative_intensity": null, "raman_active": true, "kinetic_energy": "O 80%", "motion": "stretches Cr–O"}, {"frequency_cm-1": 707, "symmetry": "B2", "relative_intensity": null, "raman_active": true, "kinetic_energy": "O 76%", "motion": "stretches Ti–O and Cr–O"}, {"frequency_cm-1": 714, "symmetry": "A1 (∥ c)", "relative_intensity": 0, "raman_active": true, "kinetic_energy": "O 99%", "motion": "stretches Cr–O"}, {"frequency_cm-1": 752, "symmetry": "A1 (∥ c)", "relative_intensity": 0, "raman_active": true, "kinetic_energy": "O 99%", "motion": "stretches Ti–O"}, {"frequency_cm-1": 792, "symmetry": "B2", "relative_intensity": null, "raman_active": true, "kinetic_energy": "O 99%", "motion": "stretches Ti–O"}]}, "structure": {"cell": {"a": 4.584, "c": 9.134}, "sites": [["Cr", "2a", 0, 0, 0], ["Ti", "2a", 0, 0, 0.3295], ["Sn", "2a", 0, 0, 0.6675], ["O", "4c", 0.1868, 0.1868, 0.166], ["O", "4c", 0.1991, 0.1991, 0.8433], ["O", "4c", 0.2078, 0.2078, 0.4952]], "relaxed_in": "r²SCAN+U (U = 1 eV on Cr and 1.4 eV on Ti)", "starting_structure": "a calculated one from the Alexandria database"}, "ground_state": {"method": "r²SCAN+U", "program": "dft", "energy_above_hull_meV_per_atom": 67, "magnetic_order": "ferromagnetic", "kind_of_order_is_decided_in_this_method": false}, "notes_on_the_results": {"notes": ["Those differ slightly, which adds to the error of any difference between the runs, and can by itself fail a check.", "The mode at 13i cm⁻¹ would give the strongest line if its frequency were real.", "The Born charges, as means over directions and each element's atoms, are 5.73 for Cr, 6.91 for Ti, 4.78 for Sn and −2.90 for O. A line's dipole needn't follow from the mean Born charges, since their principal values run from 4.39 to 7.09 for Cr and from −5.41 to −1.41 for O.", "The lowest vibration at Γ, at 13i cm⁻¹, is too near zero to tell whether the crystal would distort.", "The remaining notes are on the crystal's structure and ground state.", "The magnetic order is undecided, since the lowest states are too close to rank with confidence.", "The gap depends on the order: in r²SCAN+U and on the same k-points, another state, with opposed spins and no net moment, has a gap that is 0.28 eV wider.", "In our tests on oxides of tetravalent or pentavalent Cr, so narrow a gap in r²SCAN with a U was typically a quarter of HSE06's. So it may be several times too narrow, though the only one that we could set against measurement was too wide."]}, "run_times": {"this_property": ["r²SCAN+U finite-difference Γ-point phonons with their ground state (18 atoms, 192 k-points, spin-polarised): 8.6 min on 16 vCPUs (AMD EPYC).", "r²SCAN+U single point with Berry-phase polarisation, 22 runs (18 atoms, 256 k-points, spin-polarised): 19 to 65 s each on 16 vCPUs (AMD EPYC), summing to 15 min.", "HSE06 single point (18 atoms, 75 k-points, spin-polarised): 3.3 min on 16 vCPUs (AMD EPYC).", "HSE06 DFPT permittivity and Born charges with their ground state (18 atoms, 75 k-points, further k-points of its own for the field's response, spin-polarised): 5.8 min on 32 vCPUs (AMD EPYC).", "r²SCAN+U finite-difference Γ-point phonons with their ground state (18 atoms, 810 k-points, spin-polarised): 48 min on 16 vCPUs (AMD EPYC).", "Together these used 23 vCPU-hours."]}}